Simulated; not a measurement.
{"material": "amorphous B₀.₉Ga₀.₁O₁.₅ on GaN", "family": "amorphous insulators on GaN and silicon carbide", "design": {"channel": "GaN", "host": "B", "guest": "Ga", "share": 0.1, "nitrogen": 0}, "what": "one cell of amorphous B₀.₉Ga₀.₁O₁.₅", "formula": "Ga5B47O78", "method": "Quenched from the melt with the learned potential PET-MAD, which also gave the vibrations, and relaxed with its cell in r²SCAN (our DFT code). The gap with vibrations is from one snapshot, so its difference from the gap at rest is noisy. A gap is at Γ. It passes over one filled level for every 20 anions, and up to as many empty ones that are spread over fewer than ten atoms. The optical permittivity is from r²SCAN in VASP.", "check_against_measurements": {"summary": "Barriers for holes were compared with 18 photoemission values from three groups, mostly of simple oxides on GaN. A change of insulator within one group's values was 0.63 eV off, against 1.03 eV for predicting no change, but among the metal oxides alone it was hardly better than predicting no change. Barriers for electrons failed the same check (1.6 eV off, no better than no change), and oxynitrides, the interface's own dipole and the other properties are unchecked.", "properties": {"barrier for holes": {"bar": "missed, with an error in a change of 0.63 eV, where 0.5 was allowed and predicting no change gives 1.03", "least_change_taken_as_resolved": "0.65 eV"}}, "failed": {"barrier for electrons": "an error in a change of 1.63 eV, against a bar of 0.50 and 1.60 for predicting no change"}}, "known_limit": "Against 12 measured cases on GaN and SiC, ten of this method's conduction edges were within about 0.8 eV, as often high as low. MgO's was about 3 eV too low, and that of an oxide of Al and Ti 1.5 eV too high. So a change in the barrier for electrons between insulators was no better than predicting none.", "caveats": ["By our own rule, a cell is partly crystallised if its cations' strongest Bragg peak is over half a perfect crystal's. Glassy ones have 0.15 to 0.4 of it, and some lie between.", "The hybrid's gaps of these glasses can miss those of real films by about 2 eV either way. Silica's is 9.9 eV against a measured 8.9 (Afanas'ev and Stesmans, 2000), and MgO's barriers on GaN are 2.3 eV for holes and 0.1 for electrons, against a measured 1.2 and 2.8 (Supardan and colleagues, 2019)."], "quench_ps": 14.1, "partly_crystallised": false, "density_g_cm3": 1.724, "optical_permittivity_zz": 1.946, "gap_ev": {"r2scan": 6.088, "hse06": 6.185, "dielectric_dependent_pbe0": 9.78, "dielectric_dependent_pbe0_with_vibrations": 9.38}, "cations": {"B": {"anions_around": 3.0, "median_bond_angstrom": 1.37}, "Ga": {"anions_around": 4.0, "median_bond_angstrom": 1.823}}, "largest_force_left_ev_angstrom": 0.037, "structure_from_learned_potential": {"lattice_angstrom": [[12.606, 0.0, 0.0], [0.0, 12.606, 0.0], [0.0, 0.0, 12.606]], "sites_fractional": [["O", 0.6364, 0.4357, 0.0424], ["O", 0.9726, 0.0781, 0.9107], ["B", 0.5648, 0.0044, 0.4701], ["O", 0.0399, 0.8396, 0.7866], ["O", 0.7107, 0.4235, 0.2219], ["B", 0.5884, 0.7153, 0.0654], ["O", 0.554, 0.9115, 0.4109], ["O", 0.3321, 0.6919, 0.5005], ["O", 0.2487, 0.8091, 0.6225], ["B", 0.3358, 0.7539, 0.5899], ["O", 0.5342, 0.8303, 0.2417], ["B", 0.2558, 0.7775, 0.8622], ["O", 0.2599, 0.2436, 0.6933], ["B", 0.2004, 0.5415, 0.4134], ["O", 0.844, 0.5692, 0.096], ["B", 0.0394, 0.4608, 0.9163], ["O", 0.0626, 0.3602, 0.925], ["B", 0.2284, 0.0695, 0.4651], ["B", 0.2878, 0.7095, 0.4015], ["O", 0.6418, 0.2246, 0.131], ["B", 0.221, 0.1907, 0.6092], ["B", 0.6413, 0.4696, 0.7542], ["B", 0.7658, 0.9323, 0.839], ["B", 0.8236, 0.436, 0.6954], ["O", 0.5271, 0.6699, 0.3428], ["O", 0.608, 0.9973, 0.5659], ["B", 0.0374, 0.4924, 0.5084], ["O", 0.0053, 0.6544, 0.0441], ["O", 0.7241, 0.4831, 0.6883], ["B", 0.0763, 0.1758, 0.4901], ["B", 0.048, 0.689, 0.1409], ["O", 0.1191, 0.2157, 0.5812], ["O", 0.0323, 0.5687, 0.5851], ["O", 0.8135, 0.2997, 0.0656], ["O", 0.4179, 0.1575, 0.7481], ["O", 0.6546, 0.7456, 0.8305], ["O", 0.8075, 0.0289, 0.8339], ["O", 0.9872, 0.3974, 0.5165], ["B", 0.3755, 0.4909, 0.4819], ["B", 0.0213, 0.381, 0.2617], ["B", 0.5299, 0.5642, 0.3684], ["Ga", 0.9131, 0.5676, 0.2426], ["O", 0.4902, 0.01, 0.2627], ["Ga", 0.5859, 0.3543, 0.1641], ["O", 0.4873, 0.4138, 0.933], ["B", 0.2455, 0.8891, 0.4089], ["B", 0.6562, 0.8071, 0.7408], ["O", 0.71, 0.9051, 0.7453], ["O", 0.6185, 0.503, 0.3603], ["O", 0.104, 0.5338, 0.8671], ["O", 0.8153, 0.1348, 0.1054], ["O", 0.8796, 0.196, 0.8003], ["O", 0.3308, 0.7255, 0.0895], ["O", 0.2125, 0.6058, 0.005], ["B", 0.9325, 0.5772, 0.0279], ["B", 0.1545, 0.82, 0.5657], ["O", 0.4255, 0.7584, 0.6495], ["O", 0.0613, 0.7896, 0.6076], ["O", 0.0944, 0.519, 0.4181], ["O", 0.4376, 0.5181, 0.3992], ["O", 0.1974, 0.6894, 0.8359], ["O", 0.5275, 0.2423, 0.875], ["B", 0.511, 0.1578, 0.8056], ["O", 0.6611, 0.4559, 0.8614], ["B", 0.4974, 0.5146, 0.6308], ["B", 0.346, 0.2384, 0.7563], ["B", 0.8938, 0.2107, 0.0866], ["O", 0.8309, 0.3304, 0.6859], ["B", 0.523, 0.7136, 0.6324], ["Ga", 0.6636, 0.0575, 0.6792], ["O", 0.2116, 0.2929, 0.1057], ["B", 0.4901, 0.1007, 0.3237], ["O", 0.1506, 0.7256, 0.1386], ["O", 0.94, 0.4991, 0.955], ["O", 0.2775, 0.1181, 0.5492], ["O", 0.295, 0.2882, 0.2738], ["O", 0.5391, 0.4666, 0.7186], ["O", 0.3542, 0.7687, 0.9067], ["O", 0.5851, 0.6696, 0.1644], ["O", 0.7966, 0.5594, 0.3245], ["B", 0.5925, 0.4345, 0.9419], ["O", 0.1276, 0.0968, 0.4356], ["B", 0.524, 0.9164, 0.3069], ["B", 0.7113, 0.4996, 0.3039], ["B", 0.7407, 0.2145, 0.1022], ["B", 0.9695, 0.581, 0.6732], ["O", 0.9693, 0.6761, 0.7266], ["O", 0.1486, 0.1488, 0.9267], ["O", 0.5023, 0.7487, 0.0107], ["O", 0.9856, 0.2183, 0.4507], ["O", 0.4524, 0.3631, 0.2031], ["B", 0.0274, 0.766, 0.7083], ["B", 0.0792, 0.0853, 0.8803], ["O", 0.2682, 0.4786, 0.4694], ["B", 0.456, 0.325, 0.8779], ["O", 0.2177, 0.8763, 0.8444], ["O", 0.9089, 0.4997, 0.7089], ["B", 0.8194, 0.2261, 0.7134], ["O", 0.2982, 0.8094, 0.3576], ["O", 0.536, 0.6118, 0.5995], ["O", 0.9944, 0.4576, 0.1906], ["B", 0.4004, 0.2805, 0.2515], ["B", 0.5489, 0.7241, 0.2521], ["O", 0.766, 0.8656, 0.923], ["B", 0.9723, 0.3243, 0.4366], ["O", 0.1556, 0.8622, 0.4668], ["O", 0.116, 0.3299, 0.2685], ["B", 0.2298, 0.6858, 0.0772], ["O", 0.6099, 0.7761, 0.6511], ["O", 0.3613, 0.3203, 0.8274], ["Ga", 0.7796, 0.4413, 0.086], ["O", 0.9446, 0.3605, 0.3383], ["B", 0.1208, 0.91, 0.8082], ["O", 0.9944, 0.2163, 0.0951], ["Ga", 0.1096, 0.2577, 0.0122], ["O", 0.993, 0.6847, 0.2323], ["B", 0.7009, 0.7781, 0.9238], ["O", 0.4172, 0.4654, 0.5794], ["O", 0.685, 0.7258, 0.0166], ["B", 0.1709, 0.6084, 0.9042], ["B", 0.8884, 0.1002, 0.8487], ["O", 0.7591, 0.1603, 0.6549], ["O", 0.5848, 0.0827, 0.795], ["O", 0.2811, 0.9907, 0.4099], ["B", 0.3945, 0.7462, 0.0041], ["O", 0.5311, 0.0986, 0.4246], ["O", 0.1074, 0.0162, 0.7991], ["O", 0.4573, 0.1941, 0.2825], ["O", 0.2335, 0.6289, 0.3555], ["B", 0.2066, 0.3056, 0.2108]]}, "structure_after_r2scan": {"lattice_angstrom": [[12.315, -0.267, -0.369], [-0.267, 11.903, 0.383], [-0.369, 0.383, 13.855]], "sites_fractional": [["O", 0.5937, 0.4119, 0.0466], ["O", 0.9767, 0.1671, 0.8668], ["B", 0.5729, 0.9743, 0.4776], ["O", 0.0132, 0.81, 0.7857], ["O", 0.6965, 0.4349, 0.1995], ["B", 0.5852, 0.7571, 0.0711], ["O", 0.5657, 0.8968, 0.4067], ["O", 0.3818, 0.6884, 0.5329], ["O", 0.2983, 0.7847, 0.6532], ["B", 0.3868, 0.7381, 0.6199], ["O", 0.5185, 0.8534, 0.2435], ["B", 0.2459, 0.7987, 0.8629], ["O", 0.2418, 0.259, 0.6536], ["B", 0.2374, 0.5188, 0.4459], ["O", 0.8432, 0.5473, 0.054], ["B", 0.0709, 0.4334, 0.9319], ["O", 0.1219, 0.3417, 0.9595], ["B", 0.2145, 0.085, 0.4469], ["B", 0.3233, 0.709, 0.4464], ["O", 0.621, 0.207, 0.17], ["B", 0.2046, 0.2109, 0.5716], ["B", 0.6599, 0.4562, 0.7962], ["B", 0.7644, 0.9778, 0.8511], ["B", 0.7987, 0.442, 0.6815], ["O", 0.5073, 0.6692, 0.3189], ["O", 0.6143, 0.9427, 0.5666], ["B", 0.0444, 0.4809, 0.4982], ["O", 0.0064, 0.642, 0.0041], ["O", 0.7588, 0.484, 0.7622], ["B", 0.0572, 0.1884, 0.4554], ["B", 0.0406, 0.706, 0.0828], ["O", 0.1007, 0.2342, 0.5381], ["O", 0.0477, 0.5543, 0.5714], ["O", 0.7798, 0.2817, 0.0789], ["O", 0.4008, 0.1579, 0.7015], ["O", 0.6888, 0.7563, 0.8687], ["O", 0.7994, 0.0843, 0.839], ["O", 0.9577, 0.4105, 0.4763], ["B", 0.4244, 0.4697, 0.4998], ["B", 0.0195, 0.4044, 0.2467], ["B", 0.5408, 0.5675, 0.3574], ["Ga", 0.906, 0.5958, 0.1892], ["O", 0.4792, 0.03, 0.2959], ["Ga", 0.5648, 0.3452, 0.1753], ["O", 0.4657, 0.3749, 0.9169], ["B", 0.2649, 0.8966, 0.4417], ["B", 0.6953, 0.8062, 0.7777], ["O", 0.7294, 0.9206, 0.7666], ["O", 0.6295, 0.5167, 0.3295], ["O", 0.1183, 0.5171, 0.8721], ["O", 0.7965, 0.1181, 0.1497], ["O", 0.8575, 0.2453, 0.7466], ["O", 0.3362, 0.7446, 0.0729], ["O", 0.2237, 0.6058, 0.998], ["B", 0.9406, 0.5468, 0.0028], ["B", 0.2011, 0.812, 0.6048], ["O", 0.4806, 0.7381, 0.6773], ["O", 0.106, 0.7874, 0.6446], ["O", 0.1318, 0.4801, 0.4418], ["O", 0.484, 0.5121, 0.4274], ["O", 0.2002, 0.6953, 0.8409], ["O", 0.5101, 0.2152, 0.838], ["B", 0.4913, 0.1421, 0.7635], ["O", 0.6547, 0.4374, 0.8957], ["B", 0.5425, 0.4918, 0.6471], ["B", 0.3321, 0.243, 0.7122], ["B", 0.8678, 0.197, 0.1052], ["O", 0.7446, 0.3503, 0.6411], ["B", 0.579, 0.694, 0.6638], ["Ga", 0.6493, 0.0338, 0.662], ["O", 0.2, 0.2361, 0.1449], ["B", 0.4879, 0.1086, 0.365], ["O", 0.1472, 0.7457, 0.0879], ["O", 0.9645, 0.4532, 0.9606], ["O", 0.2639, 0.1399, 0.5228], ["O", 0.2813, 0.2787, 0.2967], ["O", 0.566, 0.4463, 0.7397], ["O", 0.3474, 0.8105, 0.9076], ["O", 0.5684, 0.7009, 0.1588], ["O", 0.7927, 0.5955, 0.2635], ["B", 0.566, 0.4059, 0.9492], ["O", 0.1103, 0.1063, 0.4139], ["B", 0.5192, 0.9253, 0.3167], ["B", 0.7086, 0.521, 0.265], ["B", 0.7176, 0.1963, 0.1379], ["B", 0.9716, 0.5638, 0.639], ["O", 0.978, 0.647, 0.7023], ["O", 0.112, 0.0921, 0.9777], ["O", 0.5061, 0.7978, 0.007], ["O", 0.9638, 0.2279, 0.4118], ["O", 0.4347, 0.3574, 0.2175], ["B", 0.038, 0.745, 0.7127], ["B", 0.0408, 0.0794, 0.9032], ["O", 0.314, 0.4502, 0.488], ["B", 0.4418, 0.3017, 0.8448], ["O", 0.1866, 0.8924, 0.843], ["O", 0.8874, 0.4866, 0.64], ["B", 0.7771, 0.2445, 0.6718], ["O", 0.3223, 0.8163, 0.4039], ["O", 0.5871, 0.5955, 0.6201], ["O", 0.0112, 0.4936, 0.182], ["B", 0.3898, 0.2806, 0.2837], ["B", 0.5317, 0.741, 0.2414], ["O", 0.7543, 0.9236, 0.9397], ["B", 0.9511, 0.3414, 0.4005], ["O", 0.1981, 0.8694, 0.5168], ["O", 0.105, 0.3368, 0.2585], ["B", 0.2338, 0.6973, 0.0537], ["O", 0.6711, 0.7483, 0.699], ["O", 0.3509, 0.3147, 0.7861], ["Ga", 0.7458, 0.4322, 0.0707], ["O", 0.9339, 0.3883, 0.3085], ["B", 0.075, 0.8941, 0.8279], ["O", 0.9684, 0.2106, 0.0924], ["Ga", 0.1053, 0.2203, 0.0424], ["O", 0.9738, 0.7257, 0.1526], ["B", 0.71, 0.8161, 0.9503], ["O", 0.4704, 0.4353, 0.5892], ["O", 0.6888, 0.7688, 0.0398], ["B", 0.1802, 0.6042, 0.9043], ["B", 0.8801, 0.1636, 0.8161], ["O", 0.7374, 0.1511, 0.6311], ["O", 0.5598, 0.06, 0.7544], ["O", 0.2705, 0.0046, 0.4056], ["B", 0.3952, 0.7835, 0.9968], ["O", 0.5355, 0.0812, 0.4552], ["O", 0.0196, 0.9811, 0.8553], ["O", 0.4566, 0.2153, 0.3444], ["O", 0.2621, 0.6251, 0.4062], ["B", 0.194, 0.2852, 0.228]]}, "run_times": ["r²SCAN and HSE06 on the channel's crystal in our DFT code (4 atoms): 11 s on 16 vCPUs (Intel Xeon).", "melt, quench and vibrations of the glass with PET-MAD, 6 runs (130 atoms): 2,469 to 3,295 s each on 4 vCPUs (AMD EPYC).", "r²SCAN relaxation of the glass in our DFT code, 6 runs (130 atoms): 175 to 1,091 s each on 16 vCPUs (AMD EPYC, Intel Xeon).", "levels of the glass in our DFT code, once with HSE06 and twice with dielectric-dependent PBE0, 6 runs (130 atoms): 273 to 951 s each on 16 vCPUs (AMD EPYC, Intel Xeon).", "melt and quench of the insulator on the channel with PET-MAD, 10 runs (312 atoms): 1,441 to 2,166 s each on 16 vCPUs (AMD EPYC).", "r²SCAN relaxation of the stack in our DFT code, 10 runs (402 atoms): 450 to 1,571 s each on 16 vCPUs (AMD EPYC, Intel Xeon)."]}